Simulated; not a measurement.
{"material": "amorphous SiO₂/largely crystalline HfO₂ with an oxide layer of 75% Ce and 25% Sc", "family": "dipole layers between amorphous silica and largely crystalline hafnia", "design": {"dopant": "Ce", "codopant": "Sc", "share": 25}, "added_cations_1e14_per_cm2": {"Ce": 5.44, "Sc": 1.81}, "method": "Learned potentials made this structure. NEP89 quenched the two films, and PET-MAD relaxed them, and then, with every mass set to 25 u, melted the middle of the stack at 5000 K, held it at 3200 K for 4.5 ps, cooled it to 1400 K in 9 ps and then to 100 K, and relaxed it. r²SCAN at 500 eV (PAW, Γ point, dipole correction) then relaxed it for up to 12 steps, towards 0.12 eV/Å. Atoms tagged 0 stayed where the potentials put them, and those tagged 2 moved as one body. The undoped stacks' and crystalline oxides' values were calculated beforehand in the DFT code, with the same PAW files. A threshold shift is the vacuum step of a blank, which is the same stack with a layer of HfO₂, less this stack's.", "check_against_measurements": "This method missed its check: for six elements, differences between mean shifts were 0.32 V off, where 0.25 was allowed and predicting no change gives 0.44. That supports a large change's direction, and not its size. The other quantities are unchecked. No measured shift was compared for Ce. Measured with Sc alone, in other stacks: −0.05 V for a whole film of its oxide, with fixed charge taken out (Adachi et al., ECS Transactions 11(4), 157, 2007).", "limits": "There is no silicon channel, gate metal or fixed charge, and the layer was put at the interface by hand. The potentials have no explicit long-range electrostatics. PET-MAD's energies favour large dipoles more than r²SCAN's do, so it probably exaggerates differences between layers. The slab's free faces can set its gap. The melt's height is fixed by an assumed volume for each oxide, which the added thickness mostly repeats.", "note": "This is one small glass. Its step scatters from glass to glass by 0.6 to 1.2 V, depending on the layer, so only the mean of many is a prediction. A state's shares are as the DFT code divides it among the atoms, and another division would give other shares.", "zero_of_the_shifts": "The blank only adds HfO₂ to HfO₂, which should shift nothing, yet its vacuum step lies 0.26 ± 0.05 V from that of the stack with no layer, for an unknown cause. So the zero of these shifts is unsure by about that much, and those from the blank were mostly more negative than the measured ones.", "threshold_shift_of_all_cells_V": {"mean": -0.376, "standard_error": 0.057, "cells": 125, "mean_from_the_stack_with_no_layer": -0.111}, "r2SCAN": {"vacuum_step_hafnia_less_silica_eV": -1.368, "slab_gap_eV": 1.449, "highest_filled_state_shares": {"Si": 0.0, "O": 0.95, "Hf": 0.04, "Sc": 0.0, "Ce": 0.0}, "lowest_empty_state_shares": {"Si": 0.0, "O": 0.05, "Hf": 0.01, "Sc": 0.0, "Ce": 0.95}, "threshold_shift_V": -0.248, "largest_force_left_eV_per_angstrom": 0.06, "dopants": {"Ce": {"effective_coordination_number": 5.42, "oxygen_bond_angstrom": 2.248, "share_of_its_oxygens_on_Si": 0.32, "share_of_its_oxygens_on_Hf": 0.71}, "Sc": {"effective_coordination_number": 4.37, "oxygen_bond_angstrom": 2.032, "share_of_its_oxygens_on_Si": 0.4, "share_of_its_oxygens_on_Hf": 0.7}}, "Si_O_Si_bridges": 43, "oxygens_on_one_Si": 11, "O_O_bonds": 0}, "structure_from_the_learned_potentials": {"cell_angstrom": [10.5, 10.5, 29.0], "elements": "Si O Si O O O O O O Si O O O O Si Si O Si O Si O O O O Si O Si Si O O Si O O Si Si Si O O O Si O Si O O O Si Si Si Si O O O O O O O O O O O Si Si O O Si O O Si O O O O Hf O O O O O O O O O O O Hf Hf Hf O Hf O O O O O Hf Hf O O Hf O Hf O O O Hf O O O O Hf Hf O O Hf O O O O Hf Hf O O Hf Hf O O Hf O O Hf O O O Hf Hf O O O Hf O Hf O Hf O O O O O O O Sc O Ce Ce O Ce O O O Ce O O Ce O Ce Sc O", "tags": "11101010110010101110000110000110000010011010110111100110111000100001110011112122211211121222111221212222121122212221211121121112211112211221222211111111111111111111111", "positions_angstrom": [[5.191, 9.772, 11.318], [0.036, 0.87, 10.338], [2.499, 8.447, 11.823], [9.895, 1.526, 6.148], [9.08, 0.75, 14.523], [2.95, 8.216, 5.426], [3.314, 7.349, 12.838], [3.954, 6.67, 8.851], [5.212, 0.775, 10.692], [2.217, 2.764, 12.012], [7.539, 0.433, 5.379], [5.524, 9.154, 5.351], [1.227, 7.327, 11.709], [8.316, 4.594, 7.791], [7.892, 9.26, 11.472], [4.426, 3.384, 8.674], [4.79, 0.525, 15.286], [7.231, 4.488, 8.96], [1.889, 2.577, 10.453], [0.412, 2.685, 6.691], [1.203, 8.597, 7.337], [1.874, 0.763, 8.315], [1.94, 2.366, 6.274], [7.26, 5.934, 9.679], [8.122, 6.161, 11.029], [10.326, 4.081, 6.126], [7.068, 9.426, 5.821], [8.041, 10.284, 8.421], [0.317, 2.795, 8.32], [5.307, 8.724, 10.074], [6.113, 0.877, 16.168], [9.375, 7.399, 7.371], [2.1, 6.208, 6.92], [9.219, 7.242, 5.754], [4.06, 9.236, 6.08], [2.875, 1.327, 7.125], [4.219, 0.605, 20.172], [3.12, 4.274, 8.345], [8.546, 5.795, 5.429], [7.579, 3.504, 11.779], [6.517, 9.672, 12.233], [1.636, 7.568, 6.147], [7.88, 7.662, 11.447], [5.764, 4.244, 8.32], [7.65, 3.404, 10.14], [4.959, 2.182, 11.411], [8.265, 1.59, 6.256], [4.059, 8.267, 9.135], [0.481, 6.754, 10.436], [4.536, 3.213, 10.266], [7.844, 9.995, 10.004], [0.289, 7.352, 5.221], [3.415, 0.221, 6.082], [9.702, 5.834, 10.842], [2.802, 8.604, 10.148], [9.588, 9.929, 8.085], [6.195, 2.773, 12.249], [3.894, 9.583, 12.241], [9.079, 9.642, 12.47], [7.849, 1.303, 7.835], [10.303, 8.498, 8.135], [2.657, 5.803, 8.395], [1.433, 5.915, 9.439], [7.112, 9.356, 7.453], [8.732, 4.411, 6.248], [4.313, 8.902, 7.632], [8.168, 8.371, 5.22], [0.98, 1.712, 9.359], [1.557, 9.656, 12.537], [10.387, 8.058, 9.663], [4.19, 2.051, 7.771], [7.878, 3.098, 5.755], [1.307, 8.584, 16.868], [0.188, 7.89, 15.282], [0.715, 6.074, 20.15], [10.152, 9.873, 17.334], [0.664, 4.377, 23.779], [9.662, 1.623, 18.259], [4.165, 4.378, 23.78], [0.665, 9.627, 23.78], [9.417, 1.968, 21.77], [5.516, 1.366, 17.65], [8.489, 4.684, 15.142], [7.665, 9.626, 23.779], [9.448, 10.224, 19.252], [8.628, 2.714, 14.722], [2.456, 6.762, 19.272], [4.166, 9.626, 23.78], [2.19, 3.373, 19.955], [5.916, 9.944, 21.96], [5.914, 1.97, 21.77], [9.416, 9.943, 21.959], [2.163, 1.945, 18.533], [6.949, 9.996, 16.363], [1.619, 3.541, 14.623], [2.414, 8.476, 23.35], [4.162, 7.186, 23.717], [8.177, 7.343, 15.55], [9.416, 3.226, 23.352], [1.253, 1.923, 13.09], [4.166, 5.811, 22.25], [7.667, 4.377, 23.78], [7.668, 7.185, 23.72], [4.167, 1.936, 23.727], [9.385, 6.631, 19.308], [2.415, 4.695, 21.961], [0.905, 5.32, 15.043], [5.116, 6.985, 15.526], [9.416, 4.69, 21.957], [5.916, 3.226, 23.353], [9.416, 8.475, 23.351], [10.458, 2.736, 15.675], [0.665, 7.184, 23.724], [4.167, 0.564, 22.254], [2.41, 7.222, 21.766], [4.503, 3.275, 19.568], [0.666, 1.936, 23.726], [4.153, 5.888, 20.148], [9.833, 6.148, 16.002], [2.543, 10.176, 19.436], [2.417, 1.974, 21.772], [3.371, 4.4, 15.345], [0.776, 1.243, 16.941], [2.415, 3.228, 23.354], [2.434, 10.247, 17.458], [0.318, 3.504, 20.011], [5.91, 5.118, 19.416], [5.917, 4.694, 21.962], [5.916, 7.219, 21.768], [5.871, 1.759, 19.625], [7.687, 5.814, 20.156], [8.717, 2.813, 12.696], [8.713, 8.432, 19.212], [7.667, 0.561, 22.252], [0.665, 5.813, 22.25], [3.883, 8.564, 19.162], [0.976, 10.424, 15.345], [7.666, 1.935, 23.722], [0.667, 0.563, 22.253], [2.422, 2.059, 15.818], [7.668, 5.81, 22.25], [9.419, 7.219, 21.768], [5.915, 8.476, 23.35], [2.417, 9.947, 21.963], [6.918, 2.171, 15.584], [5.969, 6.834, 18.086], [7.786, 0.754, 20.038], [0.666, 0.312, 20.165], [2.152, 4.189, 12.735], [2.85, 7.125, 17.258], [9.048, 2.738, 19.811], [8.564, 5.624, 17.642], [2.886, 0.111, 14.316], [4.794, 8.409, 17.237], [5.617, 4.393, 17.482], [6.756, 5.731, 16.194], [2.52, 4.677, 18.457], [0.243, 6.858, 17.647], [7.129, 3.348, 19.546], [3.804, 3.244, 17.23], [1.357, 8.535, 19.105], [2.97, 8.7, 15.37], [3.012, 6.568, 14.681], [7.549, 5.102, 12.132], [8.921, 9.369, 15.158], [0.04, 0.412, 12.23], [3.667, 2.053, 12.399]]}, "structure_after_r2SCAN": {"cell_angstrom": [10.5, 10.5, 29.0], "elements": "Si O Si O O O O O O Si O O O O Si Si O Si O Si O O O O Si O Si Si O O Si O O Si Si Si O O O Si O Si O O O Si Si Si Si O O O O O O O O O O O Si Si O O Si O O Si O O O O Hf O O O O O O O O O O O Hf Hf Hf O Hf O O O O O Hf Hf O O Hf O Hf O O O Hf O O O O Hf Hf O O Hf O O O O Hf Hf O O Hf Hf O O Hf O O Hf O O O Hf Hf O O O Hf O Hf O Hf O O O O O O O Sc O Ce Ce O Ce O O O Ce O O Ce O Ce Sc O", "tags": "11101010110010101110000110000110000010011010110111100110111000100001110011112122211211121222111221212222121122212221211121121112211112211221222211111111111111111111111", "positions_angstrom": [[5.255, 9.805, 11.237], [0.01, 0.955, 10.343], [2.496, 8.56, 11.666], [9.895, 1.526, 6.148], [9.394, 0.861, 14.204], [2.95, 8.216, 5.426], [3.496, 7.441, 12.467], [3.954, 6.67, 8.851], [5.345, 0.8, 10.595], [2.352, 2.811, 11.865], [7.539, 0.433, 5.379], [5.524, 9.154, 5.351], [1.246, 7.396, 11.705], [8.316, 4.594, 7.791], [7.916, 9.229, 11.449], [4.426, 3.384, 8.674], [4.985, 0.477, 15.049], [7.226, 4.503, 8.938], [2.001, 2.556, 10.336], [0.412, 2.685, 6.691], [1.203, 8.597, 7.337], [1.874, 0.763, 8.315], [1.94, 2.366, 6.274], [7.284, 5.94, 9.668], [8.134, 6.153, 11.023], [10.326, 4.081, 6.126], [7.068, 9.426, 5.821], [8.041, 10.284, 8.421], [0.317, 2.795, 8.32], [5.311, 8.706, 10.049], [6.289, 0.918, 15.906], [9.375, 7.399, 7.371], [2.1, 6.208, 6.92], [9.219, 7.242, 5.754], [4.06, 9.236, 6.08], [2.875, 1.327, 7.125], [4.377, 0.694, 19.828], [3.12, 4.274, 8.345], [8.546, 5.795, 5.429], [7.645, 3.49, 11.697], [6.541, 9.668, 12.207], [1.636, 7.568, 6.147], [7.853, 7.635, 11.479], [5.764, 4.244, 8.32], [7.657, 3.392, 10.075], [5.067, 2.178, 11.358], [8.265, 1.59, 6.256], [4.062, 8.267, 9.105], [0.492, 6.77, 10.449], [4.588, 3.241, 10.269], [7.845, 9.968, 9.995], [0.289, 7.352, 5.221], [3.415, 0.221, 6.082], [9.724, 5.849, 10.888], [2.768, 8.693, 10.019], [9.588, 9.929, 8.085], [6.299, 2.73, 12.228], [3.906, 9.737, 12.094], [9.133, 9.608, 12.408], [7.849, 1.303, 7.835], [10.303, 8.498, 8.135], [2.657, 5.803, 8.395], [1.449, 5.926, 9.462], [7.112, 9.356, 7.453], [8.732, 4.411, 6.248], [4.313, 8.902, 7.632], [8.168, 8.371, 5.22], [0.984, 1.713, 9.338], [1.578, 9.767, 12.393], [10.376, 8.051, 9.663], [4.19, 2.051, 7.771], [7.878, 3.098, 5.755], [1.449, 8.666, 16.561], [0.271, 8.02, 14.988], [0.871, 6.15, 19.807], [10.327, 9.972, 17.054], [0.81, 4.468, 23.433], [9.782, 1.706, 17.945], [4.312, 4.469, 23.433], [0.811, 9.718, 23.434], [9.563, 2.059, 21.424], [5.676, 1.431, 17.354], [8.669, 4.743, 14.852], [7.812, 9.717, 23.433], [9.579, 10.318, 18.954], [8.825, 2.771, 14.528], [2.605, 6.832, 18.945], [4.313, 9.717, 23.433], [2.334, 3.468, 19.646], [6.062, 10.034, 21.614], [6.06, 2.061, 21.424], [9.563, 10.034, 21.613], [2.318, 2.014, 18.246], [7.184, 10.08, 16.125], [1.783, 3.654, 14.419], [2.561, 8.567, 23.004], [4.308, 7.277, 23.371], [8.29, 7.408, 15.18], [9.563, 3.318, 23.006], [1.349, 2.053, 12.953], [4.312, 5.902, 21.903], [7.814, 4.468, 23.434], [7.814, 7.276, 23.374], [4.313, 2.027, 23.38], [9.541, 6.714, 18.969], [2.561, 4.786, 21.615], [1.098, 5.46, 14.757], [5.226, 7.072, 15.178], [9.563, 4.782, 21.611], [6.062, 3.317, 23.007], [9.563, 8.566, 23.005], [10.644, 2.868, 15.496], [0.812, 7.276, 23.378], [4.313, 0.655, 21.908], [2.556, 7.313, 21.42], [4.647, 3.366, 19.223], [0.813, 2.027, 23.379], [4.295, 5.954, 19.799], [9.976, 6.24, 15.669], [2.702, 10.254, 19.125], [2.564, 2.065, 21.425], [3.552, 4.501, 15.09], [0.942, 1.34, 16.699], [2.562, 3.319, 23.008], [2.643, 10.303, 17.142], [0.464, 3.606, 19.66], [6.072, 5.212, 19.071], [6.063, 4.785, 21.615], [6.063, 7.31, 21.422], [6.032, 1.844, 19.318], [7.843, 5.909, 19.805], [8.873, 2.831, 12.507], [8.887, 8.516, 18.858], [7.813, 0.652, 21.906], [0.811, 5.904, 21.904], [4.051, 8.641, 18.842], [1.138, 10.519, 15.1], [7.812, 2.026, 23.376], [0.813, 0.654, 21.907], [2.605, 2.15, 15.562], [7.814, 5.901, 21.904], [9.565, 7.31, 21.422], [6.062, 8.567, 23.004], [2.563, 10.038, 21.616], [7.104, 2.187, 15.298], [6.104, 6.885, 17.714], [7.91, 0.844, 19.706], [0.816, 0.39, 19.816], [2.372, 4.27, 12.528], [3.005, 7.211, 16.945], [9.189, 2.853, 19.483], [8.709, 5.726, 17.296], [3.011, 0.205, 14.088], [4.875, 8.5, 16.897], [5.828, 4.425, 17.143], [6.894, 5.822, 15.852], [2.662, 4.74, 18.106], [0.391, 6.947, 17.31], [7.271, 3.448, 19.219], [3.985, 3.326, 16.945], [1.53, 8.606, 18.782], [3.063, 8.723, 15.039], [3.196, 6.624, 14.297], [7.545, 5.07, 12.096], [9.051, 9.442, 14.907], [0.015, 0.544, 12.245], [3.762, 2.042, 12.333]]}, "run_times": ["melt and quench of 2 cells with the learned potential PET-MAD, 64 runs (167 atoms): 2,553 to 7,236 s each on 4 vCPUs (AMD EPYC, Intel Xeon).", "r²SCAN relaxation, 128 runs (167 atoms): 514 to 8,829 s each on 16 vCPUs (AMD EPYC, Intel Xeon).", "HSE06 single point, 4 runs (167 atoms): 463 to 1,348 s each on 16 vCPUs (AMD EPYC, Intel Xeon)."]}